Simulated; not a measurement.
{"formula": "AgZn2MnSe4", "space_group": "I-42m", "property": "magnetocrystalline anisotropy and orbital moments", "method": {"name": "r²SCAN with spin–orbit coupling, in the projected form, by second variation, summed by tetrahedra", "program": "dft", "known_error": "On 20 ferromagnetic metals in our tests, given their measured structures and orders, it had the measured easy direction for 16 and the anisotropy constant within a factor of two for 10, but another order can reverse its sign. r²SCAN has no unique form for spins that can tilt. On 60 random magnets with small cells, in the DFT code but with smearing, older PAW data and coarser k-meshes, the spin–orbit part in its multicollinear form, which we trust less, differed from the projected form's by a median of 21%, and had the other sign for 6. In the projected form, second variation came within 10% of self-consistent runs for 56 of the 58 of those that had both."}, "notes": ["The anisotropy is for 0 K, and includes the dipolar energy. We haven't tested the orbital moments against measurements.", "The remaining notes are on the crystal's structure and ground state.", "Without a U, r²SCAN can turn an insulating sulfide or selenide with moments into a metal, as r²SCAN did GaV₄S₈ in our tests, though most such metals had no gap in HSE06 either.", "r²SCAN can give a metal moments that are too large, or that the real one lacks, and can choose the wrong order."], "caution": "The crystal's structure or ground state is in some doubt; see the notes after the results.", "structure": {"cell": {"a": 5.656, "c": 11.928}, "sites": [["Ag", "2a", 0, 0, 0], ["Zn", "4d", 0, 0.5, 0.25], ["Mn", "2b", 0, 0, 0.5], ["Se", "8i", 0.2391, 0.2391, 0.3685]], "relaxed_in": "r²SCAN", "starting_structure": "a calculated one from the Alexandria database"}, "values": {"anisotropy_constant_MJ_per_m3": -0.47, "anisotropy_energy_meV_per_magnetic_atom": -0.56, "easy_plane_at_right_angles_to": "c", "direction_is_clear_of_the_k_point_error": true, "field_that_turns_it_out_of_the_plane_T": 4.8, "spin_magnetisation_T": 0.24, "orbital_moments_μB": {"spins along c": {"Ag": 0.003, "Mn": 0.019, "Se": 0.011}, "spins along a": {"Ag": 0.008, "Mn": 0.023, "Se": 0.011}}}, "ground_state": {"method": "r²SCAN", "program": "dft", "energy_above_hull_meV_per_atom": 58, "magnetic_order": "ferromagnetic"}, "notes_on_the_results": {"notes": ["Spin–orbit coupling is added to the collinear state by second variation. In r²SCAN the spin moments within atomic spheres are Ag −0.08, Mn 4.03, Se −0.07 μB.", "The spins lie in the plane at right angles to c. Along c they cost 0.56 meV per magnetic atom more, so K = −0.47 MJ/m³, to within about 0.04 from the k-points and how they are summed.", "In meV per magnetic atom, the energy along a less that along c is made of −0.53 from spin–orbit coupling in second variation with smearing, −0.02 from removing the smearing and −0.01 from the dipolar fields between the atoms (without a sample's shape). Half the change in each element's spin–orbit energy is Ag +0.11, Zn −0.02, Mn −0.05, Se −0.55. That splits what two elements cause together equally between them, and would add up to the first part if second order were exact.", "Orbital moments are means over a site's atoms, projected on orthogonalised (Löwdin) atomic orbitals, in second variation, and positive where parallel to the atom's spin.", "As a magnet it has no easy axis, and so no magnetic hardness.", "The dipolar part is summed over the spin density of the run without spin–orbit coupling. It leaves out each atom's field on itself, taking an atom to be all the points that lie nearest to it.", "In its projected form, r²SCAN sees the spin density only along the direction that is being tested, so a tilt of the spins away from that direction has no exchange field.", "The finest k-mesh has 6,615 points. The directions' energies are summed on it by tetrahedra, which have no smearing but converge more slowly with the k-mesh. The density, the spin and orbital moments and the elements' shares have a Gaussian smearing of 0.1 eV. The PAW data and the cutoff, of 528 eV, are the defaults of the DFT code.", "The remaining notes are on the crystal's structure and ground state.", "The Mn ions lie on a symmetry axis and, by a rough count from the net moment, may have their d level partly filled. Uniform strains that split it led to no clearly lower state, but no run started from a Jahn–Teller distortion that alternates from ion to ion. So r²SCAN could have missed a gap that needs such a distortion, or an order of the orbitals or charges."]}, "run_times": {"this_property": ["r²SCAN single point (8 atoms, 245 k-points, spin-polarised): 20 s on 4 vCPUs (Intel Xeon).", "NumPy and SciPy, dipolar sum over the spin density: 3 s on 4 vCPUs (Intel Xeon).", "r²SCAN single point with force-theorem magnetic anisotropy, continued from the converged state, 2 runs (8 atoms, 245 k-points, spin-polarised): 2.3 min (1,960-point k-mesh for the non-self-consistent bands) and 4.9 min (6,615-point k-mesh for the non-self-consistent bands) on 4 vCPUs (Intel Xeon).", "Together these used 31 vCPU-minutes."]}}